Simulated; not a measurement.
{"formula": "Ba2ScTaO6", "space_group": "Fm-3m", "property": "point defect", "of": {"defect": "Nd on Sc's site"}, "method": {"name": "HSE06 supercell at one k-point, with the atoms held where r²SCAN left them after a search in PBEsol, and corrected for its size, with the 4f electrons of Nd held in the core, as many as Nd³⁺ has", "program": "VASP 6.6.1, with our DFT code for the band gap and the permittivities, and pydefect 0.10.1 for the correction", "known_error": "This sort of defect wasn't checked systematically, but donors' levels deeper than 0.1 eV were 0.3 eV from measured ones on average, and anion vacancies' 0.5 eV; any level at which the 4f shell of Nd gains or loses an electron is missing, and so is any charge that needs one."}, "notes": ["An electron that might trap itself beside it wasn't sought.", "The remaining notes are on the crystal's structure and ground state.", "In a wide-gap oxide of Ti, V, Nb, Ta, Mo or W, the gap in r²SCAN is typically 0 to 15% below the measured edge of absorption, by our tests."], "caution": "Some of these results are doubtful; see the notes after them.", "values": {"stable_charges": null, "transition_levels": null}, "structure": {"cell": {"a": 8.237}, "sites": [["Ba", "8c", 0.25, 0.25, 0.25], ["Sc", "4a", 0, 0, 0], ["Ta", "4b", 0.5, 0.5, 0.5], ["O", "24e", 0.2574, 0, 0]], "relaxed_in": "r²SCAN", "starting_structure": "a calculated one from the Materials Project"}, "ground_state": {"method": "r²SCAN", "program": "our DFT code", "energy_above_hull_meV_per_atom": 0, "magnetic_order": "none"}, "notes_on_the_results": {"notes": ["Charges from +2 to −2 were calculated, in a supercell of 60 atoms whose images lie 10.1 Å apart. There, at one mean-value k-point, away from Γ, VASP relaxed 16 defect structures with PBEsol, and then, with r²SCAN, the best at each charge that the defect held. A relaxation stops, often at its first step in the second functional, once it is predicted to gain under 4 meV more in the first or 8 meV in the second, and that gain is counted. One that runs out of steps may have up to 50 meV left. The size correction (after Kumagai and Oba) uses a static permittivity of 38.", "VASP then ran HSE06 on two of the defect's structures and on the perfect cell, with the atoms held. Those are the states that were stable in r²SCAN or might become so, and the hybrid hasn't tested any other charge. The valence-band top is the perfect cell's highest level, moved by r²SCAN's step from its k-point to the true top, and the gap of 4.7 eV is HSE06's by our DFT code. These values leave out spin–orbit coupling, which narrows the ground state's gap by 0.07 eV.", "Its levels in HSE06 aren't settled, since the study in r²SCAN, with self-interaction taken out, traps a hole on it, and the hybrid binds it less than that study does, and by under 0.6 eV if at all, on a structure from that study.", "Counting from the valence-band top, the study from r²SCAN's energies, in the same gap, has (+1/0) at 0.45 eV. That study's energy at a charge of +1 isn't plain r²SCAN's, whose self-interaction tends to spread a carrier. The trapped hole's energy is taken from its orbital, as calculated in the same structure without that carrier. Not all of that study's levels are settled.", "These further numbers aren't settled. By HSE06's own states, at +1 and 0, (+1/0) lies 0.23 eV above the valence-band top."]}, "run_times": {"this_property": ["Our DFT code, HSE06 single point (10 atoms, 4×4×4 k-mesh): 11 s on 16 vCPUs (AMD EPYC).", "Our DFT code, r²SCAN single point with band energies (10 atoms, 5×5×5 k-mesh, bands at 4 k-points): 7 s on 4 vCPUs (AMD EPYC).", "Our DFT code, r²SCAN DFPT Γ-point phonons, permittivity and Born charges with their ground state (10 atoms, 4×4×4 k-mesh, further k-points of its own for the field's response): 33 s on 4 vCPUs (AMD EPYC).", "pydefect, finite-size charge corrections, 16 runs: 2 to 4 s each on 4 vCPUs, summing to 45 s.", "Its runs, timed or not, include those on the perfect crystal, and the semilocal search for the defect's structures."]}}